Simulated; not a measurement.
{"formula": "Cu3RhF8", "space_group": "P1", "property": "orbital make-up of the electronic states", "method": {"name": "r²SCAN+U (U = 3 eV on Cu), with Löwdin's projections of the states", "program": "our DFT code", "known_error": "In our tests on eleven compounds of Cr to Ni, VASP's U, which acts on other orbitals than our DFT code's, gave the d states 1 to 9 points more of the valence edge, in one made the lowest empty state another band's, and moved the d states' centre up by up to 0.4 eV and the anion's p down by up to 0.6 in the five where those were compared, while another choice of orbitals often changes a share by 10 to 60% of itself."}, "notes": ["Our DFT code projects the states on free atoms' orbitals, made orthogonal by Löwdin's method, and our own script averages over energy, so counts and shares are approximate.", "A shell's centre is the mean energy of the middle 80% of its filled states, over all its element's atoms, and its marks are the means around their 10% and 90% points. Its count includes its share of the bonds, so a formally empty shell has one too.", "What a shell has below the lowest energy that is counted, as in the 2s bands of N, O and F, is left out, so its count can be short.", "Energies are from the valence-band top, and states are counted down to −12 eV. A shell may have gaps between its marks, so its centre is a mean and needn't be a level. Weight in a distant band can pull a mark far out, and the centre too.", "The U lowers the filled states of the shell that it acts on and raises the empty ones, so these figures depend on its size.", "The shares of the highest filled and the lowest empty state are means over any states that are degenerate with them. Those within 0.3 eV can differ, since a flatter band nearby can outweigh that state.", "The rest of the states lies in shells that aren't named, such as most elements' outer s, or in no orbital, as between the atoms. Most metals' empty p shells aren't projected on, so their neighbours' counts and shares take in part of that weight.", "The remaining notes are on the crystal's structure and ground state.", "In our tests on five chlorides and bromides, the gap in r²SCAN with a U was up to 1.5 eV too narrow. We have tested no fluoride, whose gap may be several eV too narrow.", "r²SCAN+U can choose the wrong magnetic order, or give one to a crystal that really has none.", "Where Cu is beyond divalent, the gap and the moments can be false: r²SCAN with a U gave both to LaCuO₃, whose films are paramagnetic metals (Wang et al., arXiv:2504.07369, 2025).", "With a U, an order of the d orbitals can distort a crystal far more than it really does."], "caution": "The crystal's structure or ground state is in some doubt; see the notes after the results.", "values": {"filled_shells": {"Cu 3d": {"electrons_per_atom": 9.4, "centre_eV": -3.59, "lower_mark_eV": -6.8, "upper_mark_eV": -1.6}, "Rh 4d": {"electrons_per_atom": 7.1, "centre_eV": -3.13, "lower_mark_eV": -7.5, "upper_mark_eV": -1.4}, "F 2p": {"electrons_per_atom": 5.6, "centre_eV": -5.79, "lower_mark_eV": -7.6, "upper_mark_eV": -3.4}}, "shares_within_0.3_eV_of_the_valence_band_top_percent": {"Cu 3d": 86, "F 2p": 10, "Rh 4d": 1, "the rest": 3}, "shares_within_0.3_eV_of_the_conduction_band_bottom_percent": {"Cu 3d": 80, "F 2p": 16, "Rh 4d": 1, "the rest": 3}, "shares_of_the_highest_filled_state_percent": {"Cu 3d": 85, "F 2p": 12, "Rh 4d": 1, "the rest": 2}, "shares_of_the_lowest_empty_state_percent": {"Cu 3d": 82, "F 2p": 14, "Rh 4d": 1, "the rest": 3}, "other_spins_edge_below_the_valence_band_top_eV": 1.16, "other_spins_edge_above_the_conduction_band_bottom_eV": 1.25, "top_and_bottom_have_opposite_spins": false}, "structure": {"cell": {"a": 5.378, "b": 5.406, "c": 6.172, "alpha": 86.31, "beta": 86.83, "gamma": 63.1}, "sites": [["Cu", "1a", 0, 0, 0], ["Cu", "1a", 0.0042, 0.4781, 0.4815], ["Cu", "1a", 0.498, 0.4991, 0.2412], ["Rh", "1a", 0.4817, 0.5055, 0.7512], ["F", "1a", 0.0739, 0.7312, 0.7706], ["F", "1a", 0.0993, 0.7131, 0.2464], ["F", "1a", 0.4284, 0.2747, 0.5378], ["F", "1a", 0.4641, 0.2811, 0.0102], ["F", "1a", 0.4958, 0.7595, 0.9584], ["F", "1a", 0.5453, 0.7011, 0.4831], ["F", "1a", 0.8901, 0.2807, 0.2208], ["F", "1a", 0.8966, 0.281, 0.7465]], "relaxed_in": "r²SCAN+U (U = 3 eV on Cu)", "starting_structure": "a calculated one from the Alexandria database"}, "ground_state": {"method": "r²SCAN+U", "program": "our DFT code", "energy_above_hull_meV_per_atom": 131, "magnetic_order": "ferromagnetic", "kind_of_order_is_decided_in_this_method": false}, "notes_on_the_results": {"notes": ["The remaining notes are on the crystal's structure and ground state.", "The crystal's relaxation began in space group C222 with 12 atoms in the primitive cell, and didn't keep that symmetry.", "The magnetic order is undecided, since the lowest states are too close to rank with confidence.", "The electrons with a U may settle in several states, and this is the lowest that a search found in this cell."]}, "run_times": {"this_property": ["Our DFT code, r²SCAN+U single point with density of states (48 atoms, 100 k-points, 294-point k-mesh for the density of states, spin-polarised): 38 min on 16 vCPUs (AMD EPYC)."]}}